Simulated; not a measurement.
{"formula": "FePd12Sn3", "space_group": "P4/mmm", "property": "electric field gradients and quadrupole couplings", "method": {"name": "r²SCAN", "program": "our DFT code", "known_error": "In our tests on 74 crystals, none a known magnet or with a U, 83 quadrupole couplings lay typically 10% from the measured ones, but small ones can be far off, and in four salts with nearly degenerate d orbitals Fe's Mössbauer splittings were mostly 1.6 to 3 times too large."}, "notes": ["The gradients are for atoms at rest. Vzz is the tensor's principal value of largest size. A coupling is the size of eQVzz/h, for the isotope's tabulated quadrupole moment Q (Stone, IAEA, INDC(NDS)-0833, 2021). A site's number counts its element's sites in the structure's order.", "Spin–orbit coupling is left out, which can move the gradients at and beside Sn. In our tests it moved some heavy elements' by next to nothing, and Bi's in Bi₂Se₃ by over half.", "The gradients are those of the magnetic state, whose order, uneven filling of the orbitals or slight distortion can give a site a gradient or an asymmetry that the structure's symmetry forbids. Where it makes a site's atoms differ, the largest is given. An NQR line leaves out the hyperfine field of that order, which would split it.", "The remaining notes are on the crystal's structure and ground state.", "r²SCAN puts the magnetic metals Cr, Fe and Co too low in energy beside many of their compounds, so one that has been made can seem unstable, most of all where that element is among its competing phases.", "r²SCAN can give a metal moments that are too large, or that the real one lacks, and can choose the wrong order."], "caution": "Some of these results are doubtful; see the notes after them.", "structure": {"cell": {"a": 3.976, "c": 15.81}, "sites": [["Fe", "1a", 0, 0, 0], ["Pd", "1c", 0.5, 0.5, 0], ["Pd", "1d", 0.5, 0.5, 0.5], ["Pd", "2h", 0.5, 0.5, 0.2457], ["Pd", "4i", 0, 0.5, 0.1173], ["Pd", "4i", 0, 0.5, 0.3725], ["Sn", "1b", 0, 0, 0.5], ["Sn", "2g", 0, 0, 0.2443]], "relaxed_in": "r²SCAN", "starting_structure": "a calculated one from the Alexandria database"}, "values": {"sites": {"Fe": {"Vzz_1e21_V_per_m2": 0.79, "asymmetry": 0.0}, "Pd1": {"Vzz_1e21_V_per_m2": -3.57, "asymmetry": 0.0, "Vzz_axis": "along c", "isotope": "105Pd", "quadrupole_coupling_size_MHz": 57.1, "highest_NQR_line_MHz": 17.1}, "Pd2": {"Vzz_1e21_V_per_m2": -8.25, "asymmetry": 0.0, "Vzz_axis": "along c", "isotope": "105Pd", "quadrupole_coupling_size_MHz": 132, "highest_NQR_line_MHz": 39.5}, "Pd3": {"Vzz_1e21_V_per_m2": -7.86, "asymmetry": 0.0, "Vzz_axis": "along c", "isotope": "105Pd", "quadrupole_coupling_size_MHz": 125, "highest_NQR_line_MHz": 37.6}, "Pd4": {"Vzz_1e21_V_per_m2": -5.83, "asymmetry": 0.06, "Vzz_axis": "at right angles to c", "isotope": "105Pd", "quadrupole_coupling_size_MHz": 93.1, "highest_NQR_line_MHz": 27.9}, "Pd5": {"Vzz_1e21_V_per_m2": -8.53, "asymmetry": 0.07, "Vzz_axis": "at right angles to c", "isotope": "105Pd", "quadrupole_coupling_size_MHz": 136, "highest_NQR_line_MHz": 40.8}, "Sn1": {"Vzz_1e21_V_per_m2": null}, "Sn2": {"Vzz_1e21_V_per_m2": null}}}, "ground_state": {"method": "r²SCAN", "program": "our DFT code", "energy_above_hull_meV_per_atom": 14, "magnetic_order": "ferromagnetic", "kind_of_order_is_decided_in_this_method": false}, "notes_on_the_results": {"notes": ["In 10²¹ V/m², Vzz comes out as −0.14 (asymmetry 0.00) at Sn1 and −0.31 (asymmetry 0.00) at Sn2. That isn't given as a value, since it changes much with the k-points.", "By Löwdin's projections, Pd2's d orbitals hold 9.37 electrons, and dxy + dx²−y² − (dxz + dyz)/2 − dz² is −0.05, with z along the axis of Vzz; Pd3's d orbitals hold 9.38 electrons, and dxy + dx²−y² − (dxz + dyz)/2 − dz² is −0.05, with z along the axis of Vzz; Pd5's d orbitals hold 9.38 electrons, and dxy + dx²−y² − (dxz + dyz)/2 − dz² is −0.06, with z along the axis of Vzz. These counts move charge from anions to cations, so they compare only between sites with like neighbours, and to about 0.03 electron. A positive imbalance makes Vzz more positive, but uneven p orbitals, which aren't counted, often outweigh it.", "The gradient at Pd1, Pd2, Pd3, Pd4 and Pd5 is what is left of large parts that cancel. In our repeats of gradients over 0.3 × 10²¹ V/m² that passed our other checks, our DFT code's and VASP's sizes differed by over a quarter at 3 of 36 sites of Pd and 12 of 55 of Pt.", "At Fe, a coarser mesh of k-points may change the gradient by up to a quarter, or by 0.04 × 10²¹ V/m² where it is small.", "The remaining notes are on the crystal's structure and ground state.", "The magnetic order is undecided, since the lowest states are too close to rank with confidence."]}, "run_times": {"this_property": ["Our DFT code, r²SCAN single point with electric field gradients, 2 runs (16 atoms, spin-polarised): 35 s (392 k-points) and 1.7 min (768 k-points) on 16 vCPUs.", "Our DFT code, r²SCAN single point (16 atoms, 1,152 k-points, spin-polarised): 3.5 min on 16 vCPUs (Intel Xeon).", "Together these used 94 vCPU-minutes."]}}